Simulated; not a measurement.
{"formula": "NaTlCuI3", "space_group": "P2_1/m", "property": "orbital make-up of the electronic states", "method": {"name": "r²SCAN+rVV10, with Löwdin's projections of the states", "program": "our DFT code", "known_error": "In our tests on 61 crystals, our DFT code and VASP agreed within 0.05 eV on a centre and 1 point on a share nine times in ten, but another choice of orbitals often changes a share by 10 to 60% of itself, and typically moves a centre by 0.1 eV, or by 0.3 for an early metal's d and 0.7 for a metal's p."}, "notes": ["Our DFT code projects the states on free atoms' orbitals, made orthogonal by Löwdin's method, and our own script averages over energy, so counts and shares are approximate.", "A shell's centre is the mean energy of the middle 80% of its filled states, over all its element's atoms, and its marks are the means around their 10% and 90% points. Its count includes its share of the bonds, so a formally empty shell has one too.", "Energies are from the valence-band top, and states are counted down to −12 eV, or −17 for Tl 6s, Tl 6p and I 5p. A shell may have gaps between its marks, so its centre is a mean and needn't be a level. Weight in a distant band can pull a mark far out, and the centre too.", "The shares of the highest filled and the lowest empty state are means over any states that are degenerate with them. Those within 0.3 eV can differ, since a flatter band nearby can outweigh that state.", "These states are calculated without spin–orbit coupling, which would split I 5p and Tl 6p.", "The remaining notes are on the crystal's structure and ground state.", "r²SCAN binds monovalent Cu in halides too weakly against divalent Cu and the metal, by 0.3 to 0.5 eV for each Cu atom in our tests against measurement. So it makes the real CuCl, CuBr and CuI unstable, and halides with less Cu too stable.", "r²SCAN+rVV10 puts Cu's and Ag's filled d levels too high, so such a compound's gap is typically 1 to 2 eV too narrow, and can close.", "With spin–orbit coupling a gap in r²SCAN+rVV10 is usually too narrow, so it needn't be nearer the real one than the gap without."], "caution": "Some of these results are doubtful; see the notes after them.", "structure": {"cell": {"a": 9.803, "b": 4.341, "c": 9.792, "beta": 104.29}, "sites": [["Na", "2e", 0.1572, 0.25, 0.136], ["Tl", "2e", 0.6882, 0.25, 0.2202], ["Cu", "2e", 0.5625, 0.25, 0.571], ["I", "2e", 0.0524, 0.25, 0.8088], ["I", "2e", 0.2917, 0.25, 0.4745], ["I", "2e", 0.6054, 0.25, 0.8532]], "relaxed_in": "r²SCAN+rVV10", "starting_structure": "a calculated one from the Alexandria database"}, "values": {"filled_shells": {"Tl 6s": {"electrons_per_atom": 2.0, "centre_eV": -4.57, "lower_mark_eV": -5.6, "upper_mark_eV": -1.2}, "Tl 6p": {"electrons_per_atom": 1.0, "centre_eV": null, "lower_mark_eV": null, "upper_mark_eV": -1.3}, "Cu 3d": {"electrons_per_atom": 9.9, "centre_eV": -1.36, "lower_mark_eV": -2.9, "upper_mark_eV": -0.5}, "I 5p": {"electrons_per_atom": 5.4, "centre_eV": -2.32, "lower_mark_eV": -4.3, "upper_mark_eV": -0.8}}, "shares_within_0.3_eV_of_the_valence_band_top_percent": {"Cu 3d": 55, "I 5p": 41, "Tl 6s": 2, "Tl 6p": 1, "the rest": 1}, "shares_within_0.3_eV_of_the_conduction_band_bottom_percent": {"Tl 6p": 41, "I 5p": 16, "Cu 3d": 2, "the rest": 41}, "shares_of_the_highest_filled_state_percent": {"Cu 3d": 54, "I 5p": 45}, "shares_of_the_lowest_empty_state_percent": {"Tl 6p": 42, "I 5p": 16, "Cu 3d": 2, "the rest": 40}}, "ground_state": {"method": "r²SCAN+rVV10", "program": "our DFT code", "energy_above_hull_meV_per_atom": 33, "magnetic_order": "none"}, "notes_on_the_results": {"notes": ["Part of Tl 6p lies far down, among the s bands, which pull its lower mark down to −12.5 eV, and can pull its centre too, which comes out at −4.24 eV, so neither is given as a value.", "The rest of the states lies in shells that aren't named, such as most elements' outer s, or in no orbital, as between the atoms. At the conduction-band bottom it is so large that the named shells are a poor description. Most metals' empty p shells aren't projected on, so their neighbours' counts and shares take in part of that weight."]}, "run_times": {"this_property": ["Our DFT code, r²SCAN+rVV10 single point with density of states (12 atoms, 54 k-points, 468-point k-mesh for the density of states): 61 s on 16 vCPUs (Intel Xeon)."]}}